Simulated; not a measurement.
{"formula": "Li4PtSiO6", "space_group": "C2", "property": "refractive index and optical absorption", "method": {"name": "r²SCAN by independent particles, moved to HSE06's gap, without excitons, local fields, phonons or spin–orbit coupling", "program": "dft", "known_error": "In our tests on 54 crystals with direct gaps over 1.2 eV, it missed the refractive index measured below the gap by 3% on average, while Abbe numbers were about a quarter too high, and absorption near the edge was often only half the measured."}, "notes": ["If p, d or f levels of Pt form a band edge, spin–orbit coupling mixes them, which can brighten a weak or forbidden transition, though not one that parity forbids.", "If this gap lies between the filled and the empty d levels of Pt, excitations within that shell can absorb light far below it.", "The onsets share the error of HSE06's gap. We have no test on such crystals, and in our tests on nine compounds of Pd, Pt or Ir without moments, none an oxide, fluoride or chloride, HSE06 missed the measured gap by 0.3 eV on average, either way.", "Coordinates of k are in the reciprocal axes of the conventional cell.", "The remaining notes are on the crystal's structure and ground state.", "In our tests on compounds of Rh, Ir, Pd, Pt or Au with oxygen or a halogen, the gap in r²SCAN was typically 30 to 50% narrower than HSE06's, which may itself be too wide."], "caution": "Some of these results are doubtful; see the notes after them.", "values": {"refractive_index_at_long_wavelengths": 2.01, "electronic_permittivity": 4.04, "refractive_index_at_589_nm": 2.06, "refractive_index_at_589_nm_by_polarisation": {"perpendicular to the ab plane": 1.93, "along b": 2.12, "along a": 2.13}, "birefringence_at_long_wavelengths": 0.175, "birefringence_at_589_nm": 0.2, "abbe_number": 28, "onset_of_direct_absorption_at_1_per_μm_eV": 4.57, "onset_above_band_gap_eV": 0.21, "onset_of_direct_absorption_at_10_per_μm_eV": 4.6, "direct_absorption_at_589_nm_per_μm": 0, "efficiency_of_an_ideal_solar_cell_0.5_μm_thick_by_direct_absorption_percent": 0.0}, "structure": {"cell": {"a": 4.978, "b": 8.637, "c": 4.99, "beta": 109.63}, "sites": [["Li", "2a", 0, 0, 0], ["Li", "2a", 0, 0.3257, 0], ["Li", "2a", 0, 0.6707, 0], ["Li", "2b", 0, 0.1642, 0.5], ["Pt", "2b", 0, 0.4979, 0.5], ["Si", "2b", 0, 0.8316, 0.5], ["O", "4c", 0.2173, 0.6808, 0.7226], ["O", "4c", 0.224, 0.8344, 0.2831], ["O", "4c", 0.2283, 0.9778, 0.7221]], "relaxed_in": "r²SCAN", "starting_structure": "a calculated one from the Open Quantum Materials Database"}, "ground_state": {"method": "r²SCAN", "program": "dft", "energy_above_hull_meV_per_atom": 38, "magnetic_order": "none"}, "notes_on_the_results": {"notes": ["Every transition is moved up by 1.39 eV, which makes the least direct gap 4.57 eV, as in HSE06. The band gap in HSE06 is 4.35 eV, and without phonons nothing is absorbed between the two.", "The transition across r²SCAN's least direct gap, at the zone-boundary point k = (0, 1, 0.5), is forbidden or nearly so: its Kane energy 2|p|²/m is under 0.01 eV. The first transition at that point whose mean Kane energy is 1 eV or more lies 1.54 eV higher. But absorption is strong just above that gap, so the transition across the least direct gap doesn't describe the edge.", "Up to 12 eV, the mean ε₂, smoothed by 0.1 eV, has peaks of 3.0 at 4.9 eV and 7.8 at 6.4 eV.", "Spin–orbit coupling, which is left out, narrows the least direct gap by 0.13 eV, and may move the onsets by as much."]}, "run_times": {"this_property": ["HSE06 single point with band energies (12 atoms, 100 k-points, bands at 7 k-points): 18 s on 16 vCPUs (Intel Xeon).", "r²SCAN single point with independent-particle optics (12 atoms, 180 k-points, 68 bands, k·p interpolation between the k-points): 59 s on 4 vCPUs (Intel Xeon).", "r²SCAN single point with independent-particle optics (12 atoms, 180 k-points, 1 k-point for the optics, 22 empty bands): 28 s on 4 vCPUs (Intel Xeon).", "Together these used 11 vCPU-minutes."]}}